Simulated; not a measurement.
{"formula": "TaV2Ir", "space_group": "P4_2/mmc", "property": "Mössbauer parameters", "of": {"nucleus": "193Ir"}, "method": {"name": "r²SCAN", "program": "dft", "known_error": "These runs use's own PAW data, which differ from the ground state's."}, "notes": ["Spin–orbit coupling is left out, which can move the gradients at and beside Ta and Ir. In our tests it moved some heavy elements' by next to nothing, and Bi's in Bi₂Se₃ by over half."], "values": {"sites": {"Ir": {"isomer_shift_mm_per_s": 2.01, "quadrupole_splitting_mm_per_s": -1.38, "Vzz_1e21_V_per_m2": -8.8, "asymmetry": 0.3, "Vzz_axis": "at right angles to c"}}}, "structure": {"cell": {"a": 4.854, "c": 5.018}, "sites": [["Ta", "2e", 0, 0, 0.25], ["V", "4k", 0.2517, 0.5, 0.5], ["Ir", "2c", 0, 0.5, 0]], "relaxed_in": "r²SCAN", "starting_structure": "a calculated one from the Open Quantum Materials Database"}, "ground_state": {"method": "r²SCAN", "program": "dft", "energy_above_hull_meV_per_atom": 83, "magnetic_order": "none"}, "notes_on_the_results": {"notes": ["The parameters are for atoms at rest. Velocities are for the γ ray of 73 keV. The splitting has the sign of eQVzz, for the ground level's tabulated quadrupole moment Q of +751 mb (Stone, IAEA, INDC(NDS)-0833, 2021).", "By Löwdin's projections in the DFT code, Ir's d orbitals hold 7.84 electrons, and dxy + dx²−y² − (dxz + dyz)/2 − dz² is 0.00, with z along the axis of Vzz. These counts move charge from anions to cations, so they compare only between sites with like neighbours, and to about 0.03 electron. A positive imbalance makes Vzz more positive, but uneven p orbitals, which aren't counted, often outweigh it.", "The isomer shift is against Ir metal, from the density at the nucleus by a straight line that is fitted to the measured shifts of 7 sites. So few sites make the known error itself unsure, and five of them are complex ions, which we calculated in salts of our own choice."]}, "run_times": {"this_property": ["r²SCAN single point with electric field gradients (8 atoms, 3,168 k-points): 2.1 min on 4 vCPUs (Intel Xeon).", "r²SCAN single point with electric field gradients on a coarser k-mesh as a check (8 atoms, 1,568 k-points): 88 s on 4 vCPUs (Intel Xeon).", "r²SCAN single point (8 atoms, 686 k-points): 25 s on 4 vCPUs (Intel Xeon).", "Together these used 16 vCPU-minutes."]}}